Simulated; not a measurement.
{"formula": "NbMoCo6", "space_group": "Pmm2", "property": "altermagnetism and spin splitting", "method": {"name": "r²SCAN", "program": "dft", "known_error": "Its classing of a given order agreed with a second analysis for all 137 antiferromagnets in our tests, so it is as sure as the calculated order and structure."}, "notes": ["The remaining notes are on the crystal's structure and ground state.", "r²SCAN puts the magnetic metals Cr, Fe and Co too low in energy beside many of their compounds, so one that has been made can seem unstable, most of all where that element is among its competing phases.", "r²SCAN can give a metal moments that are too large, or that the real one lacks, and can choose the wrong order."], "structure": {"cell": {"a": 4.176, "b": 5.06, "c": 4.598}, "sites": [["Nb", "1a", 0, 0, 0], ["Mo", "1d", 0.5, 0.5, 0.2557], ["Co", "1b", 0, 0.5, 0.947], ["Co", "1c", 0.5, 0, 0.321], ["Co", "2g", 0, 0.2644, 0.4782], ["Co", "2h", 0.5, 0.2452, 0.7787]], "relaxed_in": "r²SCAN", "starting_structure": "a calculated one from the Open Quantum Materials Database"}, "values": {"is_altermagnet": false, "largest_spin_moment_within_a_sphere_μB": 1.69}, "ground_state": {"method": "r²SCAN", "program": "dft", "energy_above_hull_meV_per_atom": 84, "magnetic_order": "antiferromagnetic"}, "notes_on_the_results": {"notes": ["In the calculated order, spins are parallel out to 2.68 Å, and opposed in all of the Co1–Co3 pairs at 2.72 Å and in all of the Co2–Co4 pairs at 2.79 Å. An element's sites are numbered as they come in the structure. The real crystal's pattern can be another.", "It isn't an altermagnet, since a translation takes one spin's atoms to the other's, which makes the two spins' bands the same at every k-point. None of the orders that were searched is one."]}}